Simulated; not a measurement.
{"material": "amorphous In₀.₅Ta₀.₅O₁.₇₁N₀.₁₉ on 4H-SiC", "family": "amorphous insulators on GaN and silicon carbide", "design": {"channel": "4H-SiC", "host": "In", "guest": "Ta", "share": 0.5, "nitrogen": 0.1}, "what": "one periodic stack of amorphous In₀.₅Ta₀.₅O₁.₇₁N₀.₁₉ and 4H-SiC(0001), with two interfaces", "formula": "In17Ta17C120H24N8O68Si120", "method": "Quenched from the melt with the learned potential PET-MAD, and partly relaxed in r²SCAN with the channel's inner planes held. The barriers use this stack's line-up, HSE06 edges for the channel, and dielectric-dependent PBE0 edges for the vibrating glass. The channel is two mirrored halves, whose backs are capped with hydrogen and face each other across a gap.", "check_against_measurements": {"summary": "Barriers for holes were compared with 18 photoemission values from three groups, mostly of simple oxides on GaN. A change of insulator within one group's values was 0.63 eV off, against 1.03 eV for predicting no change, but among the metal oxides alone it was hardly better than predicting no change. Barriers for electrons failed the same check (1.6 eV off, no better than no change), and oxynitrides, the interface's own dipole and the other properties are unchecked.", "properties": {"barrier for holes": {"bar": "missed, with an error in a change of 0.63 eV, where 0.5 was allowed and predicting no change gives 1.03", "least_change_taken_as_resolved": "0.65 eV"}}, "failed": {"barrier for electrons": "an error in a change of 1.63 eV, against a bar of 0.50 and 1.60 for predicting no change"}}, "caveats": ["By our own rule, a cell is partly crystallised if its cations' strongest Bragg peak is over half a perfect crystal's. Glassy ones have 0.15 to 0.4 of it, and some lie between.", "The hybrid's gaps of these glasses can miss those of real films by about 2 eV either way. Silica's is 9.9 eV against a measured 8.9 (Afanas'ev and Stesmans, 2000), and MgO's barriers on GaN are 2.3 eV for holes and 0.1 for electrons, against a measured 1.2 and 2.8 (Supardan and colleagues, 2019)."], "caution": "Some of these results are doubtful; see the notes after them.", "quench_ps": 13.8, "partly_crystallised": false, "strongest_bragg_peak_of_the_cations": 0.345, "barriers_ev": {"electrons": -1.168, "holes": 2.185}, "r2scan_gap_at_one_k_point_ev": 1.228, "largest_force_left_ev_angstrom": 0.109, "structure_from_learned_potential": {"lattice_angstrom": [[9.228, 5.328, 0.0], [-9.228, 5.328, 0.0], [0.0, 0.0, 44.569]], "sites_fractional": [["Si", 0.9979, 0.5007, 0.615], ["Si", 0.1616, 0.8312, 0.6149], ["Si", 0.0039, 0.0037, 0.6149], ["Si", 0.1666, 0.3373, 0.6149], ["Si", 0.3241, 0.6668, 0.6173], ["Si", 0.3343, 0.1772, 0.6145], ["Si", 0.5004, 0.5091, 0.614], ["Si", 0.6639, 0.8369, 0.6144], ["Si", 0.4953, 0.0021, 0.6163], ["Si", 0.6646, 0.3402, 0.6148], ["Si", 0.8308, 0.6735, 0.615], ["Si", 0.8317, 0.1699, 0.6163], ["C", 0.1629, 0.6676, 0.6004], ["C", 0.3296, 0.0032, 0.6023], ["C", 0.1666, 0.1707, 0.6003], ["C", 0.3326, 0.5056, 0.6012], ["C", 0.4948, 0.8351, 0.6021], ["C", 0.5001, 0.3408, 0.5998], ["C", 0.6657, 0.6721, 0.5999], ["C", 0.8336, 0.0032, 0.6018], ["C", 0.6633, 0.1691, 0.6023], ["C", 0.8327, 0.5048, 0.6015], ["C", 0.9994, 0.8355, 0.6002], ["C", 0.9976, 0.3348, 0.6008], ["Si", 0.166, 0.6666, 0.5585], ["Si", 0.3325, 0.0004, 0.559], ["Si", 0.1666, 0.1673, 0.5584], ["Si", 0.3332, 0.5013, 0.5588], ["Si", 0.4986, 0.8334, 0.5591], ["Si", 0.5, 0.3348, 0.5581], ["Si", 0.6666, 0.6674, 0.5581], ["Si", 0.8337, 0.0007, 0.559], ["Si", 0.666, 0.1668, 0.5592], ["Si", 0.8334, 0.501, 0.5588], ["Si", 1.0, 0.8334, 0.5583], ["Si", 0.9994, 0.3334, 0.5587], ["C", 0.1667, 0.5, 0.5444], ["C", 0.3333, 0.8333, 0.5444], ["C", 0.1667, 1.0, 0.5444], ["C", 0.3333, 0.3333, 0.5444], ["C", 0.5, 0.6667, 0.5444], ["C", 0.5, 0.1667, 0.5444], ["C", 0.6667, 0.5, 0.5444], ["C", 0.8333, 0.8333, 0.5444], ["C", 0.6667, 1.0, 0.5444], ["C", 0.8333, 0.3333, 0.5444], ["C", 0.0, 0.6667, 0.5444], ["C", 0.0, 0.1667, 0.5444], ["Si", 0.1667, 0.5, 0.5019], ["Si", 0.3333, 0.8333, 0.5019], ["Si", 0.1667, 1.0, 0.5019], ["Si", 0.3333, 0.3333, 0.5019], ["Si", 0.5, 0.6667, 0.5019], ["Si", 0.5, 0.1667, 0.5019], ["Si", 0.6667, 0.5, 0.5019], ["Si", 0.8333, 0.8333, 0.5019], ["Si", 0.6667, 1.0, 0.5019], ["Si", 0.8333, 0.3333, 0.5019], ["Si", 0.0, 0.6667, 0.5019], ["Si", 0.0, 0.1667, 0.5019], ["C", 0.1667, 0.6667, 0.4877], ["C", 0.3333, 0.0, 0.4877], ["C", 0.1667, 0.1667, 0.4877], ["C", 0.3333, 0.5, 0.4877], ["C", 0.5, 0.8333, 0.4877], ["C", 0.5, 0.3333, 0.4877], ["C", 0.6667, 0.6667, 0.4877], ["C", 0.8333, 0.0, 0.4877], ["C", 0.6667, 0.1667, 0.4877], ["C", 0.8333, 0.5, 0.4877], ["C", 0.0, 0.8333, 0.4877], ["C", 0.0, 0.3333, 0.4877], ["Si", 0.1667, 0.6667, 0.4454], ["Si", 0.3333, 0.0, 0.4454], ["Si", 0.1667, 0.1667, 0.4454], ["Si", 0.3333, 0.5, 0.4454], ["Si", 0.5, 0.8333, 0.4454], ["Si", 0.5, 0.3333, 0.4454], ["Si", 0.6667, 0.6667, 0.4454], ["Si", 0.8333, 0.0, 0.4454], ["Si", 0.6667, 0.1667, 0.4454], ["Si", 0.8333, 0.5, 0.4454], ["Si", 0.0, 0.8333, 0.4454], ["Si", 0.0, 0.3333, 0.4454], ["C", 1.0, 0.5, 0.4314], ["C", 0.1667, 0.8333, 0.4314], ["C", 0.0, 0.0, 0.4314], ["C", 0.1667, 0.3333, 0.4314], ["C", 0.3333, 0.6667, 0.4314], ["C", 0.3333, 0.1667, 0.4314], ["C", 0.5, 0.5, 0.4314], ["C", 0.6667, 0.8333, 0.4314], ["C", 0.5, 1.0, 0.4314], ["C", 0.6667, 0.3333, 0.4314], ["C", 0.8333, 0.6667, 0.4314], ["C", 0.8333, 0.1667, 0.4314], ["Si", 1.0, 0.5, 0.3889], ["Si", 0.1667, 0.8333, 0.3889], ["Si", 0.0, 0.0, 0.3889], ["Si", 0.1667, 0.3333, 0.3889], ["Si", 0.3333, 0.6667, 0.3889], ["Si", 0.3333, 0.1667, 0.3889], ["Si", 0.5, 0.5, 0.3889], ["Si", 0.6667, 0.8333, 0.3889], ["Si", 0.5, 1.0, 0.3889], ["Si", 0.6667, 0.3333, 0.3889], ["Si", 0.8333, 0.6667, 0.3889], ["Si", 0.8333, 0.1667, 0.3889], ["C", 0.1667, 0.6667, 0.3747], ["C", 0.3333, 0.0, 0.3747], ["C", 0.1667, 0.1667, 0.3747], ["C", 0.3333, 0.5, 0.3747], ["C", 0.5, 0.8333, 0.3747], ["C", 0.5, 0.3333, 0.3747], ["C", 0.6667, 0.6667, 0.3747], ["C", 0.8333, 0.0, 0.3747], ["C", 0.6667, 0.1667, 0.3747], ["C", 0.8333, 0.5, 0.3747], ["C", 0.0, 0.8333, 0.3747], ["C", 0.0, 0.3333, 0.3747], ["H", 0.1667, 0.6667, 0.3507], ["H", 0.3333, 0.0, 0.3507], ["H", 0.1667, 0.1667, 0.3507], ["H", 0.3333, 0.5, 0.3507], ["H", 0.5, 0.8333, 0.3507], ["H", 0.5, 0.3333, 0.3507], ["H", 0.6667, 0.6667, 0.3507], ["H", 0.8333, 0.0, 0.3507], ["H", 0.6667, 0.1667, 0.3507], ["H", 0.8333, 0.5, 0.3507], ["H", 0.0, 0.8333, 0.3507], ["H", 0.0, 0.3333, 0.3507], ["Si", 0.9991, 0.4967, 0.999], ["Si", 0.1643, 0.8349, 0.9982], ["Si", 0.0062, 0.0014, 0.0003], ["Si", 0.1679, 0.334, 0.0011], ["Si", 0.3372, 0.6701, 0.9991], ["Si", 0.3372, 0.1675, 0.9995], ["Si", 0.5012, 0.4982, 0.9986], ["Si", 0.664, 0.833, 0.9984], ["Si", 0.5014, 0.0015, 0.0011], ["Si", 0.6689, 0.3328, 0.9975], ["Si", 0.8341, 0.6706, 0.9992], ["Si", 0.8387, 0.1652, 0.9995], ["C", 0.1669, 0.6675, 0.0122], ["C", 0.332, 0.9979, 0.0138], ["C", 0.1697, 0.1677, 0.0146], ["C", 0.3357, 0.5023, 0.0134], ["C", 0.5012, 0.8342, 0.0145], ["C", 0.5035, 0.3339, 0.0135], ["C", 0.6664, 0.6676, 0.0131], ["C", 0.835, 0.9972, 0.0131], ["C", 0.6709, 0.1677, 0.0135], ["C", 0.8343, 0.502, 0.0127], ["C", 0.0012, 0.8338, 0.0142], ["C", 0.0004, 0.3332, 0.0148], ["Si", 0.1667, 0.667, 0.0556], ["Si", 0.3326, 0.9993, 0.0562], ["Si", 0.1672, 0.1668, 0.0565], ["Si", 0.334, 0.5006, 0.056], ["Si", 0.5003, 0.8332, 0.0565], ["Si", 0.501, 0.3336, 0.0558], ["Si", 0.6665, 0.6668, 0.0558], ["Si", 0.8333, 0.9992, 0.0559], ["Si", 0.6677, 0.1674, 0.056], ["Si", 0.8331, 0.5002, 0.0556], ["Si", 0.0004, 0.8333, 0.0564], ["Si", 0.9997, 0.3333, 0.0565], ["C", 0.1667, 0.5, 0.0705], ["C", 0.3333, 0.8333, 0.0705], ["C", 0.1667, 1.0, 0.0705], ["C", 0.3333, 0.3333, 0.0705], ["C", 0.5, 0.6667, 0.0705], ["C", 0.5, 0.1667, 0.0705], ["C", 0.6667, 0.5, 0.0705], ["C", 0.8333, 0.8333, 0.0705], ["C", 0.6667, 1.0, 0.0705], ["C", 0.8333, 0.3333, 0.0705], ["C", 0.0, 0.6667, 0.0705], ["C", 0.0, 0.1667, 0.0705], ["Si", 0.1667, 0.5, 0.113], ["Si", 0.3333, 0.8333, 0.113], ["Si", 0.1667, 1.0, 0.113], ["Si", 0.3333, 0.3333, 0.113], ["Si", 0.5, 0.6667, 0.113], ["Si", 0.5, 0.1667, 0.113], ["Si", 0.6667, 0.5, 0.113], ["Si", 0.8333, 0.8333, 0.113], ["Si", 0.6667, 1.0, 0.113], ["Si", 0.8333, 0.3333, 0.113], ["Si", 0.0, 0.6667, 0.113], ["Si", 0.0, 0.1667, 0.113], ["C", 0.1667, 0.6667, 0.1271], ["C", 0.3333, 0.0, 0.1271], ["C", 0.1667, 0.1667, 0.1271], ["C", 0.3333, 0.5, 0.1271], ["C", 0.5, 0.8333, 0.1271], ["C", 0.5, 0.3333, 0.1271], ["C", 0.6667, 0.6667, 0.1271], ["C", 0.8333, 0.0, 0.1271], ["C", 0.6667, 0.1667, 0.1271], ["C", 0.8333, 0.5, 0.1271], ["C", 0.0, 0.8333, 0.1271], ["C", 0.0, 0.3333, 0.1271], ["Si", 0.1667, 0.6667, 0.1695], ["Si", 0.3333, 0.0, 0.1695], ["Si", 0.1667, 0.1667, 0.1695], ["Si", 0.3333, 0.5, 0.1695], ["Si", 0.5, 0.8333, 0.1695], ["Si", 0.5, 0.3333, 0.1695], ["Si", 0.6667, 0.6667, 0.1695], ["Si", 0.8333, 0.0, 0.1695], ["Si", 0.6667, 0.1667, 0.1695], ["Si", 0.8333, 0.5, 0.1695], ["Si", 0.0, 0.8333, 0.1695], ["Si", 0.0, 0.3333, 0.1695], ["C", 1.0, 0.5, 0.1835], ["C", 0.1667, 0.8333, 0.1835], ["C", 0.0, 0.0, 0.1835], ["C", 0.1667, 0.3333, 0.1835], ["C", 0.3333, 0.6667, 0.1835], ["C", 0.3333, 0.1667, 0.1835], ["C", 0.5, 0.5, 0.1835], ["C", 0.6667, 0.8333, 0.1835], ["C", 0.5, 1.0, 0.1835], ["C", 0.6667, 0.3333, 0.1835], ["C", 0.8333, 0.6667, 0.1835], ["C", 0.8333, 0.1667, 0.1835], ["Si", 1.0, 0.5, 0.226], ["Si", 0.1667, 0.8333, 0.226], ["Si", 0.0, 0.0, 0.226], ["Si", 0.1667, 0.3333, 0.226], ["Si", 0.3333, 0.6667, 0.226], ["Si", 0.3333, 0.1667, 0.226], ["Si", 0.5, 0.5, 0.226], ["Si", 0.6667, 0.8333, 0.226], ["Si", 0.5, 1.0, 0.226], ["Si", 0.6667, 0.3333, 0.226], ["Si", 0.8333, 0.6667, 0.226], ["Si", 0.8333, 0.1667, 0.226], ["C", 0.1667, 0.6667, 0.2401], ["C", 0.3333, 0.0, 0.2401], ["C", 0.1667, 0.1667, 0.2401], ["C", 0.3333, 0.5, 0.2401], ["C", 0.5, 0.8333, 0.2401], ["C", 0.5, 0.3333, 0.2401], ["C", 0.6667, 0.6667, 0.2401], ["C", 0.8333, 0.0, 0.2401], ["C", 0.6667, 0.1667, 0.2401], ["C", 0.8333, 0.5, 0.2401], ["C", 0.0, 0.8333, 0.2401], ["C", 0.0, 0.3333, 0.2401], ["H", 0.1667, 0.6667, 0.2641], ["H", 0.3333, 0.0, 0.2641], ["H", 0.1667, 0.1667, 0.2641], ["H", 0.3333, 0.5, 0.2641], ["H", 0.5, 0.8333, 0.2641], ["H", 0.5, 0.3333, 0.2641], ["H", 0.6667, 0.6667, 0.2641], ["H", 0.8333, 0.0, 0.2641], ["H", 0.6667, 0.1667, 0.2641], ["H", 0.8333, 0.5, 0.2641], ["H", 0.0, 0.8333, 0.2641], ["H", 0.0, 0.3333, 0.2641], ["O", 0.9494, 0.6936, 0.7742], ["O", 0.668, 0.0342, 0.9127], ["O", 0.7575, 0.3611, 0.8937], ["In", 0.7506, 0.9102, 0.8898], ["Ta", 0.5634, 0.2847, 0.8771], ["Ta", 0.5071, 0.3575, 0.6764], ["O", 0.6438, 0.5313, 0.7007], ["O", 0.3376, 0.5969, 0.7516], ["In", 0.805, 0.2852, 0.934], ["In", 0.8201, 0.5878, 0.736], ["Ta", 0.1315, 0.6354, 0.6837], ["O", 0.5601, 0.8507, 0.7786], ["O", 0.3469, 0.6872, 0.962], ["O", 0.1018, 0.229, 0.8598], ["O", 0.5166, 0.5256, 0.6516], ["O", 0.1464, 0.1295, 0.8118], ["O", 0.9985, 0.6624, 0.9159], ["O", 0.2929, 0.6614, 0.6531], ["N", 0.1241, 0.9192, 0.8932], ["Ta", 0.2768, 0.2994, 0.8336], ["Ta", 0.0691, 0.3893, 0.8707], ["O", 0.4764, 0.1327, 0.9022], ["N", 0.8294, 0.7006, 0.6531], ["In", 0.1077, 0.4519, 0.757], ["In", 0.4207, 0.4478, 0.7544], ["In", 0.0049, 0.287, 0.6781], ["O", 0.0465, 0.1547, 0.7055], ["O", 0.6418, 0.8306, 0.9615], ["O", 0.186, 0.3025, 0.7556], ["O", 0.8579, 0.1619, 0.963], ["N", 0.1239, 0.8423, 0.8242], ["O", 0.5814, 0.4675, 0.8866], ["Ta", 0.9947, 0.6308, 0.8142], ["Ta", 0.5178, 0.8789, 0.9341], ["In", 0.5933, 0.5961, 0.9258], ["O", 0.1737, 0.3402, 0.6506], ["O", 0.5831, 0.69, 0.8274], ["N", 0.5362, 0.0161, 0.7246], ["Ta", 0.2075, 0.1613, 0.7207], ["In", 0.6505, 0.5363, 0.8087], ["O", 0.1436, 0.833, 0.9604], ["O", 0.0231, 0.0035, 0.963], ["O", 0.5025, 0.997, 0.9645], ["O", 0.1458, 0.8119, 0.6527], ["N", 0.3068, 0.7849, 0.7065], ["Ta", 0.9869, 0.8325, 0.6774], ["O", 0.8036, 0.7281, 0.905], ["O", 0.9354, 0.9913, 0.9147], ["O", 0.6414, 0.5648, 0.7628], ["Ta", 0.4455, 0.8, 0.7388], ["O", 0.804, 0.4395, 0.8003], ["O", 0.4239, 0.4009, 0.8035], ["O", 0.0987, 0.0211, 0.7518], ["O", 0.0792, 0.4642, 0.7089], ["O", 0.2249, 0.0115, 0.699], ["O", 0.3396, 0.8402, 0.9149], ["In", 0.1458, 0.8936, 0.777], ["O", 0.8229, 0.6319, 0.8374], ["O", 0.9978, 0.4836, 0.9623], ["N", 0.9891, 0.2999, 0.9081], ["O", 0.3462, 0.168, 0.964], ["Ta", 0.7018, 0.8777, 0.8116], ["O", 0.4973, 0.4907, 0.9625], ["O", 0.3704, 0.2323, 0.8567], ["In", 0.164, 0.6362, 0.9356], ["O", 0.6542, 0.8262, 0.6511], ["O", 0.8405, 0.8344, 0.7031], ["O", 0.6534, 0.357, 0.651], ["Ta", 0.9747, 0.8307, 0.9317], ["Ta", 0.0542, 0.1899, 0.9334], ["O", 0.5874, 0.1479, 0.7843], ["O", 0.6232, 0.2511, 0.8395], ["O", 0.0019, 0.4982, 0.652], ["O", 0.5567, 0.7489, 0.7121], ["In", 0.8447, 0.5777, 0.8816], ["O", 0.1038, 0.5654, 0.7938], ["O", 0.9105, 0.2531, 0.7795], ["O", 0.0276, 0.5735, 0.8555], ["O", 0.3243, 0.8714, 0.7677], ["O", 0.2113, 0.5743, 0.8915], ["O", 0.6772, 0.0361, 0.8232], ["O", 0.849, 0.9132, 0.7859], ["O", 0.8281, 0.1704, 0.6526], ["In", 0.2898, 0.0639, 0.9254], ["O", 0.3583, 0.2122, 0.6507], ["O", 0.1582, 0.324, 0.9649], ["O", 0.4003, 0.2202, 0.7504], ["O", 0.7397, 0.3616, 0.7373], ["In", 0.209, 0.792, 0.8733], ["O", 0.8401, 0.6978, 0.9624], ["Ta", 0.7726, 0.2552, 0.8116], ["In", 0.4456, 0.9365, 0.8067], ["In", 0.0068, 0.1243, 0.7776], ["O", 0.0261, 0.9985, 0.6511], ["O", 0.6779, 0.3304, 0.9613], ["In", 0.0566, 0.9768, 0.8522], ["O", 0.9095, 0.3059, 0.842], ["O", 0.84, 0.9329, 0.8472], ["O", 0.2154, 0.2169, 0.9148], ["O", 0.3577, 0.3512, 0.7062], ["O", 0.4783, 0.9959, 0.6536], ["O", 0.5057, 0.2054, 0.6993], ["O", 0.2674, 0.4734, 0.8439], ["In", 0.4206, 0.6627, 0.8642], ["Ta", 0.3989, 0.9836, 0.692], ["N", 0.0003, 0.6852, 0.7036], ["Ta", 0.5655, 0.1971, 0.7441], ["Ta", 0.6654, 0.7107, 0.6822], ["N", 0.5421, 0.7384, 0.9027], ["O", 0.385, 0.8244, 0.8462]]}, "structure_after_r2scan": {"lattice_angstrom": [[9.228, 5.328, 0.0], [-9.228, 5.328, 0.0], [0.0, 0.0, 44.569]], "sites_fractional": [["Si", 0.9979, 0.4986, 0.6146], ["Si", 0.1622, 0.829, 0.6148], ["Si", 0.0035, 0.0008, 0.615], ["Si", 0.1666, 0.3345, 0.6152], ["Si", 0.3243, 0.6643, 0.6169], ["Si", 0.334, 0.1734, 0.6144], ["Si", 0.5002, 0.5055, 0.614], ["Si", 0.6636, 0.8337, 0.6146], ["Si", 0.496, 0.9994, 0.616], ["Si", 0.6655, 0.3369, 0.6143], ["Si", 0.8307, 0.67, 0.6145], ["Si", 0.8319, 0.1673, 0.6164], ["C", 0.1632, 0.6658, 0.6004], ["C", 0.3302, 0.0009, 0.6024], ["C", 0.1665, 0.1682, 0.6006], ["C", 0.3326, 0.5028, 0.6015], ["C", 0.4954, 0.8327, 0.6022], ["C", 0.5001, 0.3378, 0.6], ["C", 0.6652, 0.6691, 0.6001], ["C", 0.8334, 0.0004, 0.6021], ["C", 0.6639, 0.1667, 0.6022], ["C", 0.8326, 0.5021, 0.6013], ["C", 0.9996, 0.8334, 0.6003], ["C", 0.998, 0.3326, 0.601], ["Si", 0.1661, 0.6663, 0.5584], ["Si", 0.3324, 0.9999, 0.5589], ["Si", 0.1666, 0.1668, 0.5584], ["Si", 0.3332, 0.5008, 0.5588], ["Si", 0.4987, 0.8328, 0.5591], ["Si", 0.4999, 0.3343, 0.5581], ["Si", 0.6664, 0.6669, 0.5581], ["Si", 0.8336, 0.0001, 0.559], ["Si", 0.6662, 0.1664, 0.559], ["Si", 0.8334, 0.5005, 0.5585], ["Si", 0.0, 0.8331, 0.5583], ["Si", 0.9996, 0.3329, 0.5587], ["C", 0.1667, 0.5, 0.5444], ["C", 0.3333, 0.8333, 0.5444], ["C", 0.1667, 1.0, 0.5444], ["C", 0.3333, 0.3333, 0.5444], ["C", 0.5, 0.6667, 0.5444], ["C", 0.5, 0.1667, 0.5444], ["C", 0.6667, 0.5, 0.5444], ["C", 0.8333, 0.8333, 0.5444], ["C", 0.6667, 1.0, 0.5444], ["C", 0.8333, 0.3333, 0.5444], ["C", 0.0, 0.6667, 0.5444], ["C", 0.0, 0.1667, 0.5444], ["Si", 0.1667, 0.5, 0.5019], ["Si", 0.3333, 0.8333, 0.5019], ["Si", 0.1667, 1.0, 0.5019], ["Si", 0.3333, 0.3333, 0.5019], ["Si", 0.5, 0.6667, 0.5019], ["Si", 0.5, 0.1667, 0.5019], ["Si", 0.6667, 0.5, 0.5019], ["Si", 0.8333, 0.8333, 0.5019], ["Si", 0.6667, 1.0, 0.5019], ["Si", 0.8333, 0.3333, 0.5019], ["Si", 0.0, 0.6667, 0.5019], ["Si", 0.0, 0.1667, 0.5019], ["C", 0.1667, 0.6667, 0.4877], ["C", 0.3333, 0.0, 0.4877], ["C", 0.1667, 0.1667, 0.4877], ["C", 0.3333, 0.5, 0.4877], ["C", 0.5, 0.8333, 0.4877], ["C", 0.5, 0.3333, 0.4877], ["C", 0.6667, 0.6667, 0.4877], ["C", 0.8333, 0.0, 0.4877], ["C", 0.6667, 0.1667, 0.4877], ["C", 0.8333, 0.5, 0.4877], ["C", 0.0, 0.8333, 0.4877], ["C", 0.0, 0.3333, 0.4877], ["Si", 0.1667, 0.6667, 0.4454], ["Si", 0.3333, 0.0, 0.4454], ["Si", 0.1667, 0.1667, 0.4454], ["Si", 0.3333, 0.5, 0.4454], ["Si", 0.5, 0.8333, 0.4454], ["Si", 0.5, 0.3333, 0.4454], ["Si", 0.6667, 0.6667, 0.4454], ["Si", 0.8333, 0.0, 0.4454], ["Si", 0.6667, 0.1667, 0.4454], ["Si", 0.8333, 0.5, 0.4454], ["Si", 0.0, 0.8333, 0.4454], ["Si", 0.0, 0.3333, 0.4454], ["C", 1.0, 0.5, 0.4314], ["C", 0.1667, 0.8333, 0.4314], ["C", 0.0, 0.0, 0.4314], ["C", 0.1667, 0.3333, 0.4314], ["C", 0.3333, 0.6667, 0.4314], ["C", 0.3333, 0.1667, 0.4314], ["C", 0.5, 0.5, 0.4314], ["C", 0.6667, 0.8333, 0.4314], ["C", 0.5, 1.0, 0.4314], ["C", 0.6667, 0.3333, 0.4314], ["C", 0.8333, 0.6667, 0.4314], ["C", 0.8333, 0.1667, 0.4314], ["Si", 1.0, 0.5, 0.3889], ["Si", 0.1667, 0.8333, 0.3889], ["Si", 0.0, 0.0, 0.3889], ["Si", 0.1667, 0.3333, 0.3889], ["Si", 0.3333, 0.6667, 0.3889], ["Si", 0.3333, 0.1667, 0.3889], ["Si", 0.5, 0.5, 0.3889], ["Si", 0.6667, 0.8333, 0.3889], ["Si", 0.5, 1.0, 0.3889], ["Si", 0.6667, 0.3333, 0.3889], ["Si", 0.8333, 0.6667, 0.3889], ["Si", 0.8333, 0.1667, 0.3889], ["C", 0.1667, 0.6667, 0.3747], ["C", 0.3333, 0.0, 0.3747], ["C", 0.1667, 0.1667, 0.3747], ["C", 0.3333, 0.5, 0.3747], ["C", 0.5, 0.8333, 0.3747], ["C", 0.5, 0.3333, 0.3747], ["C", 0.6667, 0.6667, 0.3747], ["C", 0.8333, 0.0, 0.3747], ["C", 0.6667, 0.1667, 0.3747], ["C", 0.8333, 0.5, 0.3747], ["C", 0.0, 0.8333, 0.3747], ["C", 0.0, 0.3333, 0.3747], ["H", 0.1667, 0.6667, 0.3507], ["H", 0.3333, 0.0, 0.3507], ["H", 0.1667, 0.1667, 0.3507], ["H", 0.3333, 0.5, 0.3507], ["H", 0.5, 0.8333, 0.3507], ["H", 0.5, 0.3333, 0.3507], ["H", 0.6667, 0.6667, 0.3507], ["H", 0.8333, 0.0, 0.3507], ["H", 0.6667, 0.1667, 0.3507], ["H", 0.8333, 0.5, 0.3507], ["H", 0.0, 0.8333, 0.3507], ["H", 0.0, 0.3333, 0.3507], ["Si", 0.9999, 0.4952, 0.9997], ["Si", 0.1645, 0.8333, 0.9987], ["Si", 0.0054, 0.999, 0.001], ["Si", 0.1677, 0.3313, 0.0013], ["Si", 0.3372, 0.6677, 0.9997], ["Si", 0.3375, 0.1658, 0.9997], ["Si", 0.5007, 0.4965, 0.9991], ["Si", 0.6639, 0.8311, 0.9992], ["Si", 0.5013, 0.9996, 0.0011], ["Si", 0.6688, 0.3318, 0.9979], ["Si", 0.8336, 0.6682, 0.9999], ["Si", 0.8382, 0.1629, 0.9999], ["C", 0.1672, 0.6662, 0.0123], ["C", 0.3325, 0.9966, 0.0137], ["C", 0.1698, 0.1659, 0.0146], ["C", 0.3349, 0.4999, 0.0135], ["C", 0.501, 0.8329, 0.0146], ["C", 0.5033, 0.3324, 0.0136], ["C", 0.6662, 0.6658, 0.0133], ["C", 0.8348, 0.9955, 0.0134], ["C", 0.6703, 0.166, 0.0133], ["C", 0.8347, 0.5005, 0.0128], ["C", 0.001, 0.8317, 0.0144], ["C", 0.0007, 0.3314, 0.0148], ["Si", 0.1667, 0.6668, 0.0558], ["Si", 0.3327, 0.9989, 0.0562], ["Si", 0.1674, 0.1665, 0.0566], ["Si", 0.3337, 0.5, 0.0562], ["Si", 0.5001, 0.833, 0.0566], ["Si", 0.5009, 0.3332, 0.0559], ["Si", 0.6664, 0.6664, 0.056], ["Si", 0.8333, 0.9989, 0.0562], ["Si", 0.6675, 0.1669, 0.056], ["Si", 0.8331, 0.4999, 0.0558], ["Si", 0.0003, 0.8329, 0.0566], ["Si", 0.9997, 0.3329, 0.0567], ["C", 0.1667, 0.5, 0.0705], ["C", 0.3333, 0.8333, 0.0705], ["C", 0.1667, 1.0, 0.0705], ["C", 0.3333, 0.3333, 0.0705], ["C", 0.5, 0.6667, 0.0705], ["C", 0.5, 0.1667, 0.0705], ["C", 0.6667, 0.5, 0.0705], ["C", 0.8333, 0.8333, 0.0705], ["C", 0.6667, 1.0, 0.0705], ["C", 0.8333, 0.3333, 0.0705], ["C", 0.0, 0.6667, 0.0705], ["C", 0.0, 0.1667, 0.0705], ["Si", 0.1667, 0.5, 0.113], ["Si", 0.3333, 0.8333, 0.113], ["Si", 0.1667, 1.0, 0.113], ["Si", 0.3333, 0.3333, 0.113], ["Si", 0.5, 0.6667, 0.113], ["Si", 0.5, 0.1667, 0.113], ["Si", 0.6667, 0.5, 0.113], ["Si", 0.8333, 0.8333, 0.113], ["Si", 0.6667, 1.0, 0.113], ["Si", 0.8333, 0.3333, 0.113], ["Si", 0.0, 0.6667, 0.113], ["Si", 0.0, 0.1667, 0.113], ["C", 0.1667, 0.6667, 0.1271], ["C", 0.3333, 0.0, 0.1271], ["C", 0.1667, 0.1667, 0.1271], ["C", 0.3333, 0.5, 0.1271], ["C", 0.5, 0.8333, 0.1271], ["C", 0.5, 0.3333, 0.1271], ["C", 0.6667, 0.6667, 0.1271], ["C", 0.8333, 0.0, 0.1271], ["C", 0.6667, 0.1667, 0.1271], ["C", 0.8333, 0.5, 0.1271], ["C", 0.0, 0.8333, 0.1271], ["C", 0.0, 0.3333, 0.1271], ["Si", 0.1667, 0.6667, 0.1695], ["Si", 0.3333, 0.0, 0.1695], ["Si", 0.1667, 0.1667, 0.1695], ["Si", 0.3333, 0.5, 0.1695], ["Si", 0.5, 0.8333, 0.1695], ["Si", 0.5, 0.3333, 0.1695], ["Si", 0.6667, 0.6667, 0.1695], ["Si", 0.8333, 0.0, 0.1695], ["Si", 0.6667, 0.1667, 0.1695], ["Si", 0.8333, 0.5, 0.1695], ["Si", 0.0, 0.8333, 0.1695], ["Si", 0.0, 0.3333, 0.1695], ["C", 1.0, 0.5, 0.1835], ["C", 0.1667, 0.8333, 0.1835], ["C", 0.0, 0.0, 0.1835], ["C", 0.1667, 0.3333, 0.1835], ["C", 0.3333, 0.6667, 0.1835], ["C", 0.3333, 0.1667, 0.1835], ["C", 0.5, 0.5, 0.1835], ["C", 0.6667, 0.8333, 0.1835], ["C", 0.5, 1.0, 0.1835], ["C", 0.6667, 0.3333, 0.1835], ["C", 0.8333, 0.6667, 0.1835], ["C", 0.8333, 0.1667, 0.1835], ["Si", 1.0, 0.5, 0.226], ["Si", 0.1667, 0.8333, 0.226], ["Si", 0.0, 0.0, 0.226], ["Si", 0.1667, 0.3333, 0.226], ["Si", 0.3333, 0.6667, 0.226], ["Si", 0.3333, 0.1667, 0.226], ["Si", 0.5, 0.5, 0.226], ["Si", 0.6667, 0.8333, 0.226], ["Si", 0.5, 1.0, 0.226], ["Si", 0.6667, 0.3333, 0.226], ["Si", 0.8333, 0.6667, 0.226], ["Si", 0.8333, 0.1667, 0.226], ["C", 0.1667, 0.6667, 0.2401], ["C", 0.3333, 0.0, 0.2401], ["C", 0.1667, 0.1667, 0.2401], ["C", 0.3333, 0.5, 0.2401], ["C", 0.5, 0.8333, 0.2401], ["C", 0.5, 0.3333, 0.2401], ["C", 0.6667, 0.6667, 0.2401], ["C", 0.8333, 0.0, 0.2401], ["C", 0.6667, 0.1667, 0.2401], ["C", 0.8333, 0.5, 0.2401], ["C", 0.0, 0.8333, 0.2401], ["C", 0.0, 0.3333, 0.2401], ["H", 0.1667, 0.6667, 0.2641], ["H", 0.3333, 0.0, 0.2641], ["H", 0.1667, 0.1667, 0.2641], ["H", 0.3333, 0.5, 0.2641], ["H", 0.5, 0.8333, 0.2641], ["H", 0.5, 0.3333, 0.2641], ["H", 0.6667, 0.6667, 0.2641], ["H", 0.8333, 0.0, 0.2641], ["H", 0.6667, 0.1667, 0.2641], ["H", 0.8333, 0.5, 0.2641], ["H", 0.0, 0.8333, 0.2641], ["H", 0.0, 0.3333, 0.2641], ["O", 0.9526, 0.6749, 0.7747], ["O", 0.6698, 0.0217, 0.9119], ["O", 0.76, 0.3486, 0.8948], ["In", 0.7497, 0.8974, 0.8896], ["Ta", 0.5673, 0.2694, 0.8777], ["Ta", 0.5103, 0.3478, 0.6761], ["O", 0.645, 0.5211, 0.7006], ["O", 0.3372, 0.5839, 0.7515], ["In", 0.8216, 0.2983, 0.9363], ["In", 0.8243, 0.5778, 0.7353], ["Ta", 0.1308, 0.6208, 0.6832], ["O", 0.5638, 0.8359, 0.7781], ["O", 0.3477, 0.6831, 0.9625], ["O", 0.1017, 0.2143, 0.8595], ["O", 0.517, 0.5181, 0.6521], ["O", 0.1503, 0.1114, 0.8123], ["O", 0.9965, 0.6507, 0.9171], ["O", 0.2925, 0.6554, 0.653], ["N", 0.1247, 0.9067, 0.894], ["Ta", 0.2777, 0.2861, 0.8336], ["Ta", 0.0708, 0.3774, 0.8708], ["O", 0.4721, 0.1149, 0.9017], ["N", 0.829, 0.6919, 0.6529], ["In", 0.1087, 0.4372, 0.7565], ["In", 0.4249, 0.4394, 0.7542], ["In", 0.004, 0.2655, 0.6785], ["O", 0.0473, 0.1388, 0.7071], ["O", 0.6433, 0.8297, 0.9621], ["O", 0.188, 0.289, 0.7565], ["O", 0.8567, 0.1579, 0.9633], ["N", 0.1188, 0.8221, 0.8259], ["O", 0.5855, 0.4536, 0.8873], ["Ta", 0.9923, 0.6092, 0.8146], ["Ta", 0.5224, 0.8751, 0.9346], ["In", 0.5952, 0.5823, 0.9259], ["O", 0.1744, 0.336, 0.6511], ["O", 0.5858, 0.6735, 0.8275], ["N", 0.5363, 0.0039, 0.7248], ["Ta", 0.2125, 0.1507, 0.7218], ["In", 0.6489, 0.5165, 0.8087], ["O", 0.1442, 0.8314, 0.9605], ["O", 0.0221, 0.9982, 0.9636], ["O", 0.5021, 0.9931, 0.9641], ["O", 0.1471, 0.8095, 0.6528], ["N", 0.307, 0.7753, 0.7066], ["Ta", 0.9849, 0.824, 0.6765], ["O", 0.8051, 0.7166, 0.9051], ["O", 0.9339, 0.9788, 0.9151], ["O", 0.6458, 0.5513, 0.763], ["Ta", 0.4436, 0.7885, 0.7388], ["O", 0.8021, 0.4195, 0.8013], ["O", 0.4225, 0.3884, 0.8031], ["O", 0.109, 0.0084, 0.7528], ["O", 0.0796, 0.4513, 0.7086], ["O", 0.2317, 0.005, 0.6995], ["O", 0.3402, 0.8304, 0.9151], ["In", 0.1456, 0.8765, 0.779], ["O", 0.8205, 0.61, 0.8375], ["O", 0.0008, 0.4815, 0.9628], ["N", 0.9929, 0.2903, 0.9083], ["O", 0.3471, 0.1638, 0.9641], ["Ta", 0.7051, 0.8588, 0.8111], ["O", 0.495, 0.4891, 0.963], ["O", 0.3761, 0.2275, 0.8573], ["In", 0.1683, 0.6312, 0.9356], ["O", 0.653, 0.8188, 0.6516], ["O", 0.8388, 0.8212, 0.703], ["O", 0.6557, 0.3507, 0.6509], ["Ta", 0.9738, 0.8222, 0.9324], ["Ta", 0.0552, 0.1789, 0.9343], ["O", 0.5885, 0.1326, 0.7842], ["O", 0.6217, 0.2272, 0.8404], ["O", 0.0005, 0.4964, 0.6516], ["O", 0.5555, 0.7359, 0.7124], ["In", 0.8466, 0.566, 0.8822], ["O", 0.0997, 0.5394, 0.7947], ["O", 0.9092, 0.2308, 0.7811], ["O", 0.0264, 0.5553, 0.8559], ["O", 0.3221, 0.8498, 0.7689], ["O", 0.2115, 0.5632, 0.8917], ["O", 0.6804, 0.0169, 0.8234], ["O", 0.854, 0.8938, 0.7859], ["O", 0.827, 0.1659, 0.6528], ["In", 0.2909, 0.0494, 0.9267], ["O", 0.3579, 0.2056, 0.651], ["O", 0.1575, 0.3177, 0.9648], ["O", 0.4067, 0.2105, 0.751], ["O", 0.7477, 0.351, 0.7382], ["In", 0.2118, 0.783, 0.873], ["O", 0.8386, 0.6929, 0.9627], ["Ta", 0.7732, 0.2349, 0.8121], ["In", 0.4519, 0.9224, 0.8067], ["In", 0.0103, 0.1066, 0.778], ["O", 0.0236, 0.9934, 0.6515], ["O", 0.6795, 0.3317, 0.9615], ["In", 0.0584, 0.9656, 0.8534], ["O", 0.9064, 0.288, 0.8431], ["O", 0.8408, 0.916, 0.8472], ["O", 0.2133, 0.2013, 0.9153], ["O", 0.3607, 0.3401, 0.7071], ["O", 0.4808, 0.9912, 0.6533], ["O", 0.5125, 0.198, 0.6995], ["O", 0.269, 0.4596, 0.8449], ["In", 0.4215, 0.6489, 0.8654], ["Ta", 0.4002, 0.9741, 0.6917], ["N", 0.0029, 0.6775, 0.7032], ["Ta", 0.5712, 0.1882, 0.744], ["Ta", 0.6624, 0.7003, 0.682], ["N", 0.5435, 0.7262, 0.9037], ["O", 0.3862, 0.8093, 0.8461]]}, "definitions": "The barrier for holes is the channel's valence edge less the insulator's, and that for electrons is the insulator's conduction edge less the channel's. By our own rule, the glass's valence edge passes over one filled level for every 20 anions, which in oxides usually puts it 0.2 to 0.7 eV under the highest, and with nitrogen can put it further. Its conduction edge passes over up to as many empty levels that are spread over fewer than ten atoms.", "notes_on_the_results": {"known_limit": "Against 12 measured cases on GaN and SiC, ten of this method's conduction edges were within about 0.8 eV, as often high as low. MgO's was about 3 eV too low, and that of an oxide of Al and Ti 1.5 eV too high. So a change in the barrier for electrons between insulators was no better than predicting none. "}, "run_times": ["r²SCAN and HSE06 on the channel's crystal (8 atoms): 8 s on 16 vCPUs (Intel Xeon).", "melt, quench and vibrations of the glass with PET-MAD, 6 runs (105 atoms): 2,092 to 3,277 s each on 4 vCPUs (AMD EPYC).", "r²SCAN relaxation of the glass in the DFT code, 6 runs (105 atoms): 277 to 630 s each on 16 vCPUs (AMD EPYC, Intel Xeon).", "levels of the glass in the DFT code, once with HSE06 and twice with dielectric-dependent PBE0, 6 runs (105 atoms): 252 to 620 s each on 16 vCPUs (AMD EPYC, Intel Xeon).", "melt and quench of the insulator on the channel with PET-MAD, 10 runs (278 atoms): 960 to 1,869 s each on 16 vCPUs (AMD EPYC, Intel Xeon).", "r²SCAN relaxation of the stack in the DFT code, 10 runs (374 atoms): 170 to 599 s each on 16 vCPUs (AMD EPYC, Intel Xeon)."]}